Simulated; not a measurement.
{"formula": "Nb12RuAu3", "space_group": "Pmmm", "property": "Mössbauer parameters", "of": {"nucleus": "99Ru"}, "method": {"name": "r²SCAN", "program": "dft", "known_error": "In our tests its isomer shifts missed 11 measured ones by 0.06 mm/s on average, of a range of 1.9."}, "notes": ["The parameters are for atoms at rest. Velocities are for the γ ray of 89.4 keV. The coupling is eQVzz, for the excited level's tabulated quadrupole moment Q of +231 mb (Stone, IAEA, INDC(NDS)-0833, 2021).", "The isomer shift is against Ru metal, from the density at the nucleus by a straight line that is fitted to the measured shifts of 11 sites. Four of those are complex ions, which we calculated in salts of our own choice. We haven't compared this nucleus's calculated couplings with measured ones.", "Spin–orbit coupling is left out, which can move the gradients at and beside Au. In our tests it moved some heavy elements' by next to nothing, and Bi's in Bi₂Se₃ by over half."], "structure": {"cell": {"a": 5.195, "b": 5.202, "c": 10.4}, "sites": [["Nb", "2i", 0.2562, 0, 0], ["Nb", "2j", 0.2497, 0, 0.5], ["Nb", "2r", 0, 0.5, 0.1213], ["Nb", "2r", 0, 0.5, 0.3744], ["Nb", "4v", 0.5, 0.2544, 0.2455], ["Ru", "1f", 0.5, 0.5, 0], ["Au", "1h", 0.5, 0.5, 0.5], ["Au", "2q", 0, 0, 0.2491]], "relaxed_in": "r²SCAN", "starting_structure": "a guess, made by putting other elements into another crystal's structure, and relaxing or resizing it with learned potentials"}, "values": {"sites": {"Ru": {"isomer_shift_mm_per_s": 0.15, "quadrupole_coupling_mm_per_s": 0.04, "Vzz_1e21_V_per_m2": 0.54, "asymmetry": 0.24, "Vzz_axis": "along a"}}}, "ground_state": {"method": "r²SCAN", "program": "dft", "energy_above_hull_meV_per_atom": 2, "magnetic_order": "none"}, "notes_on_the_results": {"notes": ["By Löwdin's projections, Ru's d orbitals hold 7.21 electrons, and dxy + dx²−y² − (dxz + dyz)/2 − dz² is +0.01, with z along the axis of Vzz. These counts move charge from anions to cations, so they compare only between sites with like neighbours, and to about 0.03 electron. A positive imbalance makes Vzz more positive, but uneven p orbitals, which aren't counted, often outweigh it."]}, "run_times": {"this_property": ["r²SCAN single point with electric field gradients, 2 runs (16 atoms): 12 s (320 k-points) and 19 s (648 k-points) on 16 vCPUs (AMD EPYC).", "r²SCAN single point (16 atoms, 320 k-points): 21 s on 16 vCPUs (AMD EPYC).", "Together these used 14 vCPU-minutes."]}}